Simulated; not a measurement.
{"formula": "TiRhZn6", "space_group": "P-6m2", "property": "electric field gradients and quadrupole couplings", "method": {"name": "r²SCAN", "program": "dft", "known_error": "In our tests on 74 crystals, 83 quadrupole couplings of various elements lay typically 10% from the measured ones, and within 25% four times in five, though small ones can be far off."}, "notes": ["The gradients are for atoms at rest. Vzz is the tensor's principal value of largest size. A coupling is the size of eQVzz/h, for the isotope's tabulated quadrupole moment Q (Stone, IAEA, INDC(NDS)-0833, 2021). A site's number counts its element's sites in the structure's order."], "caution": "Some of these results are doubtful; see the notes after them.", "values": {"sites": {"Ti": {"Vzz_1e21_V_per_m2": 3.53, "asymmetry": 0.0, "isotope": "49Ti", "quadrupole_coupling_size_MHz": 21.1, "highest_NQR_line_MHz": 4.52}, "Rh": {"Vzz_1e21_V_per_m2": -0.92, "asymmetry": 0.0}, "Zn1": {"Vzz_1e21_V_per_m2": -3.54, "asymmetry": 0.58, "Vzz_axis": "at right angles to c (towards a neighbouring Ti)", "isotope": "67Zn", "quadrupole_coupling_size_MHz": 10.4, "highest_NQR_line_MHz": 2.96}, "Zn2": {"Vzz_1e21_V_per_m2": 2.67, "asymmetry": 0.39, "Vzz_axis": "at right angles to c", "isotope": "67Zn", "quadrupole_coupling_size_MHz": 7.87, "highest_NQR_line_MHz": 2.3}}}, "structure": {"cell": {"a": 5.474, "c": 4.3}, "sites": [["Ti", "1a", 0, 0, 0], ["Rh", "1d", "1/3", "2/3", 0.5], ["Zn", "3j", 0.5027, 0.4973, 0], ["Zn", "3k", 0.8329, 0.1671, 0.5]], "relaxed_in": "r²SCAN", "starting_structure": "a calculated one from the Alexandria database"}, "ground_state": {"method": "r²SCAN", "program": "dft", "energy_above_hull_meV_per_atom": 86, "magnetic_order": "none"}, "notes_on_the_results": {"notes": ["At Ti and Rh, a coarser mesh of k-points may change the gradient by up to a quarter, or by 0.04 × 10²¹ V/m² where it is small."]}, "run_times": {"this_property": ["r²SCAN single point with electric field gradients (8 atoms, 4,275 k-points): 21 s on 16 vCPUs (Intel Xeon).", "r²SCAN single point with electric field gradients (8 atoms, 2,160 k-points): 72 s on 4 vCPUs (Intel Xeon).", "Together these used 10 vCPU-minutes."]}}